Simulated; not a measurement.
{"formula": "SrZn5", "space_group": "Pnma", "property": "a calculation that gave no result", "of": {"calculation": "the Boltzmann equation for a metal", "settings": {"spin-orbit": false, "functional": "r2SCAN"}}, "method": {"name": "An attempt at harmonic phonons and their coupling to the electrons by linear response in r²SCAN, without spin–orbit coupling, and then at the Boltzmann equation", "program": "dft"}, "structure": {"cell": {"a": 12.963, "b": 5.213, "c": 6.65}, "sites": [["Sr", "4c", 0.089, 0.25, 0.1407], ["Zn", "4c", 0.2877, 0.25, 0.8323], ["Zn", "4c", 0.2923, 0.25, 0.4495], ["Zn", "4c", 0.48, 0.25, 0.9071], ["Zn", "8d", 0.1446, -0.0002, 0.648]], "relaxed_in": "r²SCAN", "starting_structure": "a measured one from the Crystallography Open Database"}, "ground_state": {"method": "r²SCAN", "program": "dft", "energy_above_hull_meV_per_atom": 0, "magnetic_order": "none"}, "notes_on_the_results": {"notes": ["It was stopped before it finished."]}, "run_times": {"this_calculation": ["r²SCAN single point (24 atoms, 24 k-points): 34 s on 4 vCPUs (Intel Xeon).", "r²SCAN single point (24 atoms, 210 k-points): 35 s on 16 vCPUs (Intel Xeon).", "r²SCAN relaxation (24 atoms, 80 k-points, 2 steps): 8 s on 16 vCPUs (AMD EPYC).", "r²SCAN DFPT electron–phonon coupling with its ground state, Boltzmann resistivity and Eliashberg equations, out of memory (24 atoms, 108 k-points, 4-point q-mesh): 4.7 h on 60 vCPUs (Intel Xeon).", "r²SCAN DFPT electron–phonon coupling with its ground state, Boltzmann resistivity and Eliashberg equations, unfinished (24 atoms, 108 k-points, 4-point q-mesh): 20 h on 60 vCPUs (Intel Xeon).", "Together these used 1480 vCPU-hours."]}}